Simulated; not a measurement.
{"material": "amorphous Si₅₀N₃₃C₁₇ at 2.938 g/cm³", "family": "covalent amorphous films", "design": {"base": "Si", "second": "N", "second_percent": 33, "third": "C", "third_percent": 17, "fourth": null, "fourth_percent": 0, "packing": 105}, "nominal_atomic_percent": {"C": 17.0, "N": 33.0, "Si": 50.0}, "method": "One cell of this glass, which learned potentials quenched from the melt and DFT then relaxed. One cell's values scatter about the glass's. Springs hindered gas molecules from forming while it was hot, and where there is Si they also hinder any O from bonding to C or H. The density is an input. So fast a quench leaves far more dangling bonds than a real film has, and the composition may really crystallise or unmix. VASP then calculated the cells in r²SCAN+rVV10 at one k-point, without spin. A cell counts as relaxed if no force is over 0.15 eV/Å. A learned potential proposes how the ions follow a strain or a field, and directions in which it slides are pinned. That can leave one cell's modulus a fifth too high. The moduli are Voigt's averages, an upper bound. Neighbours are counted within 0.4 Å of the sum of their covalent radii but not across four-membered rings, and their means are over the atoms other than hydrogen. The mean bond length averages each kind of bond's median, and leaves out bonds to hydrogen. The formation energy is from the elements' crystals and molecules, whose runs had their own cutoff and k-meshes, with no correction. The electrons' responses are plain r²SCAN's. The spectrum is of independent electrons on a finer mesh, with the empty bands raised by HSE06's shift. The index is at 633 nm, from ε∞ in a finite field, with that spectrum's dispersion. A defect's absorption can pull a cell's index below √ε∞.", "check_against_measurements": {"summary": "Against measurements on deposited films, at their measured densities, this method's mean error, and its root-mean-square error in a change, were: Young's modulus 15% high and 31% (9 cases, and 4 with no value); index 31% high and 76% (10 cases, and 7 with no value); dielectric constant κ 4% low and 23% (13 cases, and 1 with no value). Over amorphous materials of all sorts, they were 1% high and 2% for 50 bond lengths, and 1% high and 13% for 53 coordination numbers. The index did no better than predicting no change. No formation energy or thermal conductivity was compared.", "properties": {"Young's modulus": {"bar": "missed, with an error in a change of 31%, against a bar of 22% and 143% for predicting no change", "least_change_taken_as_resolved": "37%"}, "dielectric constant κ": {"bar": "missed, with an error in a change of 23%, against a bar of 15% and 40% for predicting no change", "least_change_taken_as_resolved": "27%"}, "mean bond length": {"bar": "missed, with an error in a change of 2.7% among films, against a bar of 2% and 22% for predicting no change", "least_change_taken_as_resolved": "4%"}, "mean coordination number": {"bar": "missed, with an error in a change of 13% (15% among films), against a bar of 10% and 69% for predicting no change", "least_change_taken_as_resolved": "17%"}}, "failed": {"refractive index": "an error in a change of 76%, against a bar of 3.5% and 18% for predicting no change"}}, "atoms_in_the_cell": {"C": 17, "N": 32, "Si": 49}, "density_g_per_cm3": 2.938, "youngs_modulus_gpa": 260.862, "mean_coordination": 3.653, "mean_bond_length_angstrom": 1.871, "formation_energy_ev_per_atom": -0.488, "pressure_gpa": -4.35, "bulk_modulus_gpa": 147.7, "shear_modulus_gpa": 108.184, "hse06_gap_between_levels_at_gamma_ev": 0.546, "failures": ["It gave no response to a field. Its gap in r²SCAN is under 0.25 eV, which is too narrow for a finite field."], "structure_from_the_learned_potential": {"cubic_cell_side_angstrom": 10.466, "positions_angstrom": {"C": [[9.081, 9.206, 1.475], [6.541, 10.05, 6.089], [5.771, 2.32, 10.313], [2.031, 5.622, 0.066], [6.289, 9.75, 0.94], [3.414, 5.853, 0.573], [9.168, 9.913, 4.312], [5.75, 6.699, 2.289], [5.037, 7.269, 5.691], [7.91, 7.575, 4.411], [10.218, 3.679, 0.805], [6.244, 2.991, 7.12], [6.497, 4.798, 4.405], [7.822, 2.115, 4.727], [1.243, 10.055, 2.865], [1.803, 4.554, 3.043], [3.364, 0.494, 0.917]], "N": [[7.452, 4.306, 1.534], [3.881, 4.368, 5.181], [4.422, 5.044, 10.458], [3.384, 5.576, 7.786], [8.462, 0.029, 9.361], [3.789, 9.959, 5.322], [0.519, 3.633, 5.759], [9.404, 7.87, 9.408], [2.2, 6.477, 5.373], [3.212, 7.655, 3.208], [0.072, 2.217, 8.459], [1.277, 8.551, 0.256], [6.318, 5.665, 8.348], [0.341, 4.827, 8.326], [2.922, 1.91, 3.81], [5.204, 1.93, 5.068], [1.41, 7.353, 8.052], [8.234, 3.689, 9.308], [10.126, 6.421, 6.084], [0.566, 9.997, 8.4], [8.495, 4.421, 6.56], [9.706, 6.37, 1.223], [0.999, 8.977, 5.785], [0.252, 0.823, 0.477], [10.25, 2.223, 3.277], [4.696, 3.76, 2.406], [9.372, 4.834, 3.762], [0.289, 7.433, 3.714], [8.25, 1.656, 1.119], [10.347, 1.023, 6.018], [2.531, 1.727, 6.723], [8.993, 9.057, 6.996]], "Si": [[6.086, 4.846, 2.54], [5.411, 3.679, 5.509], [4.454, 3.402, 0.686], [1.543, 4.055, 1.107], [2.629, 2.076, 0.097], [10.46, 9.928, 6.757], [10.143, 4.866, 6.721], [0.554, 8.402, 9.091], [3.27, 1.344, 8.302], [5.124, 0.476, 0.093], [8.058, 4.008, 4.881], [5.0, 9.061, 6.298], [0.412, 9.134, 4.146], [8.023, 9.129, 5.6], [3.507, 1.217, 5.311], [3.131, 9.083, 0.26], [9.098, 4.865, 1.76], [6.444, 7.738, 0.781], [5.079, 2.732, 8.539], [8.283, 8.889, 8.535], [10.136, 0.716, 9.269], [6.658, 1.411, 6.083], [9.44, 1.215, 4.521], [6.241, 6.739, 4.412], [3.99, 7.183, 1.73], [0.387, 9.768, 1.347], [6.056, 9.829, 2.822], [2.789, 0.479, 2.698], [7.991, 10.456, 0.578], [9.919, 2.015, 1.537], [7.37, 4.263, 7.875], [0.83, 2.214, 6.769], [0.398, 3.729, 3.993], [1.871, 6.607, 3.584], [8.786, 7.644, 0.544], [4.716, 4.978, 8.736], [3.681, 5.975, 6.018], [4.256, 9.643, 8.678], [1.821, 5.765, 8.648], [8.188, 8.997, 3.107], [3.918, 9.199, 3.739], [3.347, 3.657, 3.618], [1.108, 7.358, 6.325], [9.482, 6.596, 4.494], [6.319, 1.586, 3.608], [1.026, 6.799, 1.183], [7.431, 2.984, 0.296], [9.984, 3.645, 9.328], [6.322, 7.392, 8.855]]}}, "structure_relaxed_by_dft": {"cubic_cell_side_angstrom": 10.466, "positions_angstrom": {"C": [[9.062, 9.172, 1.475], [6.545, 10.072, 6.072], [5.783, 2.289, 10.294], [2.045, 5.621, 0.084], [6.279, 9.722, 0.929], [3.441, 5.826, 0.613], [9.173, 9.918, 4.304], [5.776, 6.73, 2.271], [5.066, 7.27, 5.774], [7.915, 7.578, 4.428], [10.2, 3.667, 0.802], [6.249, 3.002, 7.116], [6.495, 4.813, 4.401], [7.821, 2.125, 4.715], [1.22, 10.061, 2.856], [1.786, 4.539, 3.038], [3.356, 0.509, 0.937]], "N": [[7.453, 4.317, 1.526], [3.875, 4.382, 5.171], [4.441, 5.016, 10.46], [3.383, 5.562, 7.787], [8.466, 0.013, 9.365], [3.79, 9.972, 5.347], [0.502, 3.638, 5.754], [9.421, 7.873, 9.386], [2.205, 6.485, 5.336], [3.26, 7.671, 3.242], [0.058, 2.211, 8.452], [1.258, 8.517, 0.279], [6.326, 5.646, 8.351], [0.349, 4.82, 8.335], [2.92, 1.917, 3.811], [5.199, 1.947, 5.057], [1.427, 7.342, 8.041], [8.235, 3.677, 9.305], [10.14, 6.417, 6.088], [0.576, 9.991, 8.398], [8.497, 4.419, 6.554], [9.735, 6.365, 1.216], [1.008, 8.977, 5.78], [0.232, 0.804, 0.463], [10.249, 2.225, 3.271], [4.687, 3.768, 2.41], [9.361, 4.838, 3.759], [0.268, 7.435, 3.718], [8.241, 1.64, 1.134], [10.347, 1.027, 6.008], [2.52, 1.751, 6.73], [9.003, 9.076, 6.984]], "Si": [[6.084, 4.869, 2.531], [5.406, 3.694, 5.499], [4.477, 3.373, 0.685], [1.533, 4.034, 1.115], [2.633, 2.095, 0.126], [0.013, 9.934, 6.746], [10.145, 4.867, 6.727], [0.583, 8.393, 9.081], [3.251, 1.401, 8.302], [5.112, 0.445, 0.093], [8.057, 4.018, 4.872], [4.997, 9.083, 6.324], [0.416, 9.13, 4.14], [8.035, 9.149, 5.589], [3.504, 1.232, 5.308], [3.103, 9.105, 0.312], [9.1, 4.858, 1.756], [6.425, 7.738, 0.73], [5.089, 2.728, 8.535], [8.305, 8.904, 8.518], [10.131, 0.705, 9.261], [6.658, 1.429, 6.081], [9.439, 1.218, 4.51], [6.25, 6.744, 4.441], [3.995, 7.167, 1.753], [0.362, 9.763, 1.362], [6.071, 9.807, 2.832], [2.782, 0.469, 2.724], [7.981, 10.444, 0.584], [9.915, 2.001, 1.54], [7.387, 4.255, 7.872], [0.81, 2.227, 6.765], [0.397, 3.725, 3.989], [1.859, 6.625, 3.51], [8.798, 7.619, 0.511], [4.713, 4.962, 8.747], [3.66, 5.973, 6.019], [4.166, 9.693, 8.699], [1.831, 5.753, 8.666], [8.199, 8.974, 3.117], [3.932, 9.229, 3.745], [3.329, 3.664, 3.612], [1.123, 7.356, 6.307], [9.479, 6.595, 4.508], [6.323, 1.585, 3.601], [1.052, 6.806, 1.198], [7.432, 2.975, 0.298], [9.984, 3.639, 9.334], [6.34, 7.373, 8.79]]}}, "run_times": ["melt and quenches on learned NEPs in LAMMPS, and an anneal on PET-MAD-S 1.6, 6 runs (98 to 102 atoms): 3,416 to 3,981 s each on 4 vCPUs (AMD EPYC, Intel Xeon).", "r²SCAN+rVV10 relaxation in VASP, 6 runs (98 to 102 atoms): 373 to 802 s each on 16 vCPUs (AMD EPYC, Intel Xeon).", "r²SCAN response to a field in VASP, with no result: 51 s on 16 vCPUs (Intel Xeon).", "r²SCAN+rVV10 elastic constants in VASP, 6 runs (98 to 102 atoms): 651 to 1,404 s each on 16 vCPUs (AMD EPYC, Intel Xeon).", "HSE06 levels in VASP, 4 runs (98 to 102 atoms): 91 to 113 s each on 16 vCPUs (AMD EPYC).", "r²SCAN optical spectrum in VASP, 4 runs (98 to 102 atoms): 395 to 549 s each on 16 vCPUs (AMD EPYC, Intel Xeon).", "r²SCAN response to a field in VASP, 3 runs (98 to 102 atoms): 1,092 to 1,552 s each on 16 vCPUs (AMD EPYC).", "r²SCAN+rVV10 force constants in VASP, 3 runs (98 to 102 atoms): 563 to 725 s each on 16 vCPUs (AMD EPYC, Intel Xeon)."]}